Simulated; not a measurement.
{"formula": "LuBiO3", "space_group": "R3c", "property": "Seebeck coefficient against doping and temperature", "of": {"carriers": "holes"}, "method": {"name": "Boltzmann equation at a constant relaxation time, on HSE06's bands with spin–orbit coupling", "program": "The DFT code and BoltzTraP2 26.3.1", "known_error": "In our only tests with gaps over 1 eV in r²SCAN, on three oxides and TiCoSb, whose gaps reach 2.2 eV, it fell short of all 14 measured coefficients, typically by a third. Our tests had bands that were fitted to HSE06's levels at fewer k-points."}, "notes": ["Each mass is that of one parabolic band with as many holes and the same conductivity or Seebeck coefficient.", "The values without an axis are for grains of all orientations side by side.", "While one sign of carrier conducts, the coefficient depends on how the relaxation time changes with energy, and not on its length. The second set of values has scattering in proportion to the density of states, which in doped crystals missed measurements by more, nearly always falling short, and sometimes had the wrong sign.", "Doping only moves the Fermi level in the static crystal's bands, which is crude at 10²¹ per cm³. Phonon drag and polarons are left out, and whether the crystal can be so doped or so heated isn't calculated.", "The remaining notes are on the crystal's structure and ground state.", "With spin–orbit coupling a gap in r²SCAN is usually too narrow, so it needn't be nearer the real one than the gap without."], "caution": "Some of these results are doubtful; see the notes after them.", "values": {"net_doping_per_cm3": [1e+18, 1e+19, 1e+20, 1e+21], "seebeck_coefficient_microvolt_per_K": {"300 K": [756, 558, 360, 170], "600 K": [828, 629, 431, 235], "900 K": [856, 658, 459, 260]}, "seebeck_coefficient_with_scattering_by_density_of_states_microvolt_per_K": {"300 K": [717, 518, 320, 121], "600 K": [787, 589, 391, 196], "900 K": [834, 636, 438, 242]}, "seebeck_coefficient_by_axis_microvolt_per_K": {"a": {"300 K": [779, 581, 383, 195], "600 K": [850, 651, 453, 255], "900 K": [872, 674, 475, 275]}, "c": {"300 K": [739, 541, 342, 148], "600 K": [803, 605, 407, 210], "900 K": [834, 636, 438, 239]}}, "conductivity_over_relaxation_time_1e18_per_ohm_m_s": {"300 K": [0.0075, 0.075, 0.75, 7.4], "600 K": [0.0061, 0.061, 0.61, 5.9], "900 K": [0.0049, 0.049, 0.49, 4.7]}, "conductivity_over_relaxation_time_by_axis_1e18_per_ohm_m_s": {"a": {"300 K": [0.0048, 0.048, 0.49, 5.2], "600 K": [0.0048, 0.048, 0.48, 4.8], "900 K": [0.0042, 0.042, 0.42, 4.1]}, "c": {"300 K": [0.013, 0.13, 1.3, 12], "600 K": [0.0088, 0.088, 0.87, 8.0], "900 K": [0.0063, 0.063, 0.63, 5.9]}}, "fermi_level_below_the_valence_band_top_eV": {"300 K": [-0.17, -0.11, -0.05, 0.03], "600 K": [-0.39, -0.27, -0.15, -0.02], "900 K": [-0.63, -0.45, -0.27, -0.09]}, "conductivity_mass_in_electron_masses": {"300 K": [3.7, 3.7, 3.7, 3.8], "600 K": [4.6, 4.6, 4.6, 4.8], "900 K": [5.7, 5.7, 5.8, 6.0]}, "seebeck_mass_in_electron_masses": {"300 K": [7.7, 7.6, 7.6, 7.3], "600 K": [6.6, 6.6, 6.6, 6.4], "900 K": [5.5, 5.5, 5.5, 5.3]}, "highest_power_factor_over_relaxation_time_1e10_W_per_m_K2_s": {"300 K": 21, "600 K": 32, "900 K": 32}, "doping_at_that_power_factor_per_cm3": {"300 K": 1e+21, "600 K": 1e+21, "900 K": 1e+21}, "seebeck_coefficient_at_that_power_factor_microvolt_per_K": {"300 K": 170, "600 K": 235, "900 K": 260}, "gap_of_these_bands_eV": 3.79}, "structure": {"cell": {"a": 5.955, "c": 14.895}, "sites": [["Lu", "6a", 0, 0, 0], ["Bi", "6a", 0, 0, 0.2121], ["O", "18b", 0.0369, 0.4258, 0.2755]], "relaxed_in": "r²SCAN", "starting_structure": "a calculated one from the Materials Project"}, "ground_state": {"method": "r²SCAN", "program": "dft", "energy_above_hull_meV_per_atom": 42, "magnetic_order": "none"}, "notes_on_the_results": {"notes": ["HSE06's levels were calculated at every k-point. A rough fit to them, from r²SCAN's bands, served only to choose the first of those k-points.", "The bands have a gap of 3.79 eV, against a gap of 2.98 eV in r²SCAN with spin–orbit coupling.", "Within 0.3 eV of their top, the valence bands have maxima at the zone-boundary point k = (0, 0, 1.5) (one valley, shared by 2 bands) and at Γ (one valley, in one spin–orbit branch, 0.21 eV lower). Here k is in the reciprocal axes of the conventional cell. Valleys with a barrier of under 15 meV between them count as one. Where the coupling parts the spins, a valley that is named for a point may lie beside it. Where two bands cross, the interpolation can make the crossing look like a valley.", "The sums count the calculated bands' states within 1.2 eV of the band edges, with BoltzTraP2's limit on the Fermi function's argument (fd._FD_XMAX) set to 60. For the second set, our script finds the mean squared velocity at each energy in bins of 0.005 meV, on up to eight randomly shifted k-meshes.", "BoltzTraP2 interpolated the bands from 169 k-points that symmetry leaves distinct, and misses further points near the edges by about 2 meV. As a check, the sums were repeated with those further points in the interpolation, with other random shifts. That changes the given tables of Seebeck coefficients and conductivities by 1% or less, with a coefficient's size taken as at least 86 μV/K and at most 500.", "The highest power factor is sought among the dopings of 10¹⁷ to 10²¹ per cm³ that give the coefficient the carriers' own sign, and leave the Fermi level within 0.5 eV of the gap. At 300, 600 and 900 K it is still rising at one of those limits.", "The remaining notes are on the crystal's structure and ground state.", "Another structure of this formula, one built by analogy in space group C2/c, lies 11 meV per atom below the crystal.", "Without spin–orbit coupling, a wide gap in r²SCAN of an oxide of Bi is typically within about 10% of the measured edge of absorption."]}, "run_times": {"this_property": ["r²SCAN+SOC single point with band energies, 5 runs (10 atoms, 4×4×4 k-mesh): from 10 s (bands at 19 k-points) to 35 s (bands at 94 k-points) on 16 vCPUs (AMD EPYC), summing to 1.7 min.", "r²SCAN+SOC single point with band energies (10 atoms, 4×4×4 k-mesh, bands at 6 k-points): 17 s on 4 vCPUs (AMD EPYC).", "Gaussian-process model of a hybrid's correction to the bands, 4 runs: 2 to 3 s each on 4 vCPUs (Intel Xeon), summing to 9 s.", "HSE06+SOC single point with band energies, 3 runs (10 atoms, 3×3×3 k-mesh, light settings): from 2.1 min (bands at 12 k-points) to 3.3 min (bands at 18 k-points) on 16 vCPUs (AMD EPYC), summing to 7.8 min.", "HSE06+SOC single point with band energies, 3 runs (10 atoms, 3×3×3 k-mesh, light settings): from 5.2 min (bands at 20 k-points) to 12 min (bands at 103 k-points) on 16 vCPUs (Intel Xeon), summing to 28 min.", "BoltzTraP2, band interpolation and Boltzmann transport, 2 runs (10 atoms, 12 bands): 36 s (169 irreducible k-points) and 38 s (209 irreducible k-points) on 4 vCPUs (AMD EPYC).", "BoltzTraP2, band interpolation and search for valleys (10 atoms, 12 bands, 169 irreducible k-points): 6 s on 4 vCPUs (AMD EPYC).", "Together these used 10 vCPU-hours."]}}